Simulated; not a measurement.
{"formula": "CsNaPaCl6", "space_group": "P-31c", "property": "phonon spectrum", "method": {"name": "harmonic phonons by finite displacements in r²SCAN+rVV10", "program": "Our DFT code for the forces and phonopy 4.13 for the interpolation, with our own scripts for the force constants and sums", "known_error": "In our tests of r²SCAN, 11 of 136 crystals with a measured structure had an imaginary mode, and in 7 crystals whose lowest mode was at 20i to 73i cm⁻¹, VASP's lay within 9 cm⁻¹ of it."}, "notes": ["The force constants are from frozen waves at 4 distinct wavevectors, on a superlattice that is at least 14 Å across.", "The LO–TO splitting is from Born charges and ε∞ found by perturbation theory in our DFT code with PBEsol+U, on the crystal as relaxed in PBEsol+U, with a U of 4 eV on Pa, so the longitudinal modes and the highest frequency are less sure than the rest.", "The optical frequencies at Γ are without the shift of the longitudinal modes.", "The zone's boundary is listed only where a wave doubles the cell.", "The dispersion's lines are in the reciprocal axes of the conventional cell, and run from Γ up to the wave that doubles the primitive cell. A point with * is interpolated, which is least sure for the lowest branches, and can make a real mode imaginary. At ζ = 0 the longitudinal modes have their shift for that direction.", "A negative frequency is an imaginary one.", "The vibrations are calculated without spin–orbit coupling, which can shift them with such heavy atoms.", "The remaining notes are on the crystal's structure and ground state.", "Few compounds of Pa have been made, so a missing competing phase is likelier than usual.", "A partly filled 5f shell has several states in r²SCAN, and a calculation can end in one that is up to 0.1 eV per atom above the lowest, with another gap and another ranking of the magnetic orders.", "r²SCAN puts the filled 5f levels of protactinium too high and the empty ones too low, so the real gap may be much wider than r²SCAN's, as it was by 1.5 to 2 eV in our tests of three dioxides.", "With spin–orbit coupling a gap in r²SCAN+rVV10 is usually too narrow, so it needn't be nearer the real one than the gap without.", "r²SCAN+rVV10 can choose the wrong magnetic order, or give one to a crystal that really has none."], "caution": "Some of these results are doubtful; see the notes after them.", "structure": {"cell": {"a": 7.071, "c": 15.026}, "sites": [["Cs", "2b", 0, 0, 0], ["Na", "2c", "1/3", "2/3", 0.25], ["Pa", "2d", "2/3", "1/3", 0.25], ["Cl", "12i", 0.0129, 0.3764, 0.648]], "relaxed_in": "r²SCAN+rVV10", "starting_structure": "a calculated one from the Alexandria database"}, "values": {"has_imaginary_modes": true, "most_imaginary_frequency_cm-1": -15, "most_imaginary_at": "M", "highest_frequency_cm-1": 300, "optical_frequencies_at_gamma_cm-1": [16, 20, 24, 24, 38, 38, 45, 45, 45, 45, 53, 53, 55, 71, 72, 74, 74, 78, 78, 79, 79, 80, 93, 115, 115, 116, 116, 133, 133, 134, 134, 156, 159, 177, 179, 188, 188, 188, 188, 239, 239, 242, 242, 253, 253, 256, 256, 267, 297, 297, 299], "highest_longitudinal_frequency_at_gamma_cm-1": 300, "frequencies_at_zone_boundary_cm-1": {"M": [-15, -10, -8, 13, 17, 33, 33, 36, 40, 40, 41, 48, 50, 54, 57, 65, 66, 67, 68, 74, 74, 85, 85, 86, 92, 97, 104, 110, 113, 114, 130, 130, 135, 137, 160, 162, 175, 175, 188, 188, 198, 198, 243, 245, 245, 253, 258, 259, 261, 261, 273, 282, 297, 298], "L": [-12, -12, 12, 12, 23, 23, 34, 34, 41, 41, 42, 42, 53, 53, 61, 61, 68, 68, 68, 68, 82, 82, 85, 85, 95, 95, 107, 107, 114, 114, 130, 130, 136, 136, 161, 161, 175, 175, 188, 188, 198, 198, 243, 243, 251, 251, 258, 258, 260, 260, 278, 278, 297, 297], "A": [14, 14, 16, 16, 16, 16, 40, 40, 40, 40, 40, 40, 50, 50, 50, 50, 72, 72, 75, 75, 78, 78, 78, 78, 90, 90, 115, 115, 115, 115, 134, 134, 134, 134, 158, 158, 179, 179, 188, 188, 188, 188, 240, 240, 240, 240, 255, 255, 255, 255, 297, 297, 300, 300]}, "dispersion_cm-1": {"(ζ, 0, 0)": {"ζ = 0": [0, 0, 0, 16, 20, 24, 24, 38, 39, 45, 45, 45, 45, 53, 55, 56, 71, 72, 74, 75, 78, 78, 79, 80, 81, 93, 115, 115, 116, 117, 133, 133, 134, 135, 156, 159, 177, 179, 188, 188, 188, 201, 239, 241, 242, 242, 253, 256, 256, 267, 290, 297, 297, 299], "ζ = 1/4*": [-13, 4, 12, 18, 27, 27, 30, 33, 37, 40, 41, 45, 47, 50, 54, 60, 67, 69, 73, 76, 79, 83, 83, 84, 87, 93, 111, 113, 114, 115, 131, 132, 135, 135, 159, 160, 176, 177, 188, 188, 194, 200, 241, 242, 244, 244, 257, 258, 263, 265, 283, 286, 297, 298], "ζ = 1/2": [-15, -10, -8, 13, 17, 33, 33, 36, 40, 40, 41, 48, 50, 54, 57, 65, 66, 67, 68, 74, 74, 85, 85, 86, 92, 97, 104, 110, 113, 114, 130, 130, 135, 137, 160, 162, 175, 175, 188, 188, 198, 198, 243, 245, 245, 253, 258, 259, 261, 261, 273, 282, 297, 298]}, "(ζ, ζ, 0)": {"ζ = 0": [0, 0, 0, 16, 20, 24, 24, 38, 39, 45, 45, 45, 45, 53, 55, 56, 71, 72, 74, 75, 78, 78, 79, 80, 81, 93, 115, 115, 116, 117, 133, 133, 134, 135, 156, 159, 177, 179, 188, 188, 188, 201, 239, 241, 242, 242, 253, 256, 256, 267, 290, 297, 297, 299], "ζ = 1/3*": [10, 10, 16, 16, 25, 26, 30, 30, 35, 35, 39, 45, 57, 58, 58, 60, 66, 66, 72, 72, 79, 79, 86, 86, 96, 96, 107, 111, 111, 111, 128, 128, 138, 139, 161, 161, 175, 175, 190, 190, 196, 196, 240, 246, 249, 249, 258, 258, 264, 272, 272, 273, 298, 298], "ζ = 1/2": [-15, -10, -8, 13, 17, 33, 33, 36, 40, 40, 41, 48, 50, 54, 57, 65, 66, 67, 68, 74, 74, 85, 85, 86, 92, 97, 104, 110, 113, 114, 130, 130, 135, 137, 160, 162, 175, 175, 188, 188, 198, 198, 243, 245, 245, 253, 258, 259, 261, 261, 273, 282, 297, 298]}, "(0, 0, ζ)": {"ζ = 0": [0, 0, 0, 16, 24, 24, 29, 38, 38, 45, 45, 45, 45, 53, 53, 55, 71, 72, 75, 76, 78, 78, 79, 79, 80, 97, 115, 115, 116, 116, 133, 133, 134, 134, 156, 159, 179, 179, 188, 188, 188, 188, 239, 239, 242, 242, 253, 253, 256, 256, 297, 297, 299, 300], "ζ = 1/4*": [8, 8, 10, 16, 22, 22, 32, 38, 38, 42, 42, 48, 48, 50, 52, 52, 72, 72, 75, 75, 78, 78, 79, 79, 84, 96, 115, 115, 116, 116, 133, 133, 134, 134, 157, 159, 179, 179, 188, 188, 188, 188, 240, 240, 241, 241, 254, 254, 256, 256, 297, 297, 299, 300], "ζ = 1/2": [14, 14, 16, 16, 16, 16, 40, 40, 40, 40, 40, 40, 50, 50, 50, 50, 72, 72, 75, 75, 78, 78, 78, 78, 90, 90, 115, 115, 115, 115, 134, 134, 134, 134, 158, 158, 179, 179, 188, 188, 188, 188, 240, 240, 240, 240, 255, 255, 255, 255, 297, 297, 300, 300]}}, "density_of_states": {"bin_width_cm-1": 20, "percent_of_modes": [6, 10, 10, 10, 10, 7, 7, 1, 6, 7, 0, 0, 11, 6, 6], "percent_imaginary": 2.2}, "mean_frequency_cm-1": null, "zero_point_energy_meV_per_atom": null, "vibrational_entropy_J_per_K_mol_atoms": null, "isochoric_heat_capacity_J_per_K_mol_atoms": null}, "ground_state": {"method": "r²SCAN+rVV10", "program": "our DFT code", "energy_above_hull_meV_per_atom": 40, "magnetic_order": "ferromagnetic", "kind_of_order_is_decided_in_this_method": false}, "notes_on_the_results": {"notes": ["There are imaginary modes at 2 of the 4 wavevectors that were calculated. The lowest calculated mode is 15i cm⁻¹ at M. It has 54% of its kinetic energy on Cl, 26% on Pa and 17% on Cs, and moves the atoms mostly perpendicular to c. Cl moves furthest. So the crystal would probably distort at 0 K, unless zero-point motion prevents it. Heat can make such a structure stable, which harmonic phonons can't show.", "The sums over the modes don't count as values, since they need every mode to be real. With every imaginary mode, which is 2.2% of all, taken as a real one of the same size, the sums over the zone give a mean frequency of 128 cm⁻¹, a zero-point energy of 23.9 meV per atom, and at 298 K an entropy of 46.0 and a heat capacity of 23.8 J/(K·mol of atoms). The lowest gap in the spectrum runs from 97 to 104 cm⁻¹.", "The forces are those of its calculated ferromagnetic order at 0 K.", "The remaining notes are on the crystal's structure and ground state.", "The ground state's moments on protactinium are the spins alone, without the orbital moments that spin–orbit coupling brings. The real moments on protactinium, and their order, may be quite different, or they may vanish.", "The magnetic order is undecided, since the lowest states are too close to rank with confidence. The spins lie 7.1 Å or more apart and hardly couple, so they would be paramagnetic at all but the lowest temperatures."]}, "run_times": {"this_property": ["Our DFT code, r²SCAN+rVV10 single point, 48 runs (spin-polarised): from 44 s (18 atoms, 72 k-points) to 21 min (36 atoms, 36 k-points) on 16 vCPUs, summing to 8.3 h.", "Our DFT code, PBEsol+U single point, 4 runs (18 atoms, spin-polarised): from 10 s (12 k-points, light settings) to 45 s (32 k-points) on 4 vCPUs, summing to 99 s.", "Our DFT code, PBEsol+U search for the lowest filling of the orbitals, 2 runs (18 atoms, 4 k-points, spin-polarised, light settings): 7 to 20 s each on 4 vCPUs.", "Our DFT code, PBEsol+U relaxation, 2 runs (18 atoms, spin-polarised): 24 s (75 k-points, 2 steps) and 49 s (32 k-points, 8 steps) on 16 vCPUs (AMD EPYC).", "Our DFT code, PBEsol+U single point with band energies, 2 runs (18 atoms, 75 k-points, spin-polarised): 24 s (bands at 32 k-points) and 43 s (bands at 6 k-points) on 16 vCPUs.", "Our DFT code, PBEsol+U DFPT permittivity and Born charges with their ground state (18 atoms, 32 k-points, spin-polarised): 2.6 min on 16 vCPUs (AMD EPYC).", "phonopy, phonon spectrum and thermal properties from given force constants (18 atoms): 4 s on 4 vCPUs (AMD EPYC).", "phonopy, phonon density of states from given force constants (18 atoms): 3 s on 4 vCPUs (AMD EPYC).", "phonopy, phonon dispersion from given force constants (18 atoms): 3 s on 4 vCPUs (AMD EPYC).", "Together these used 135 vCPU-hours."]}}